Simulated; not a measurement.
{"formula": "Ni2BiTe", "space_group": "P-6m2", "property": "orbital make-up of the electronic states", "method": {"name": "r²SCAN, with Löwdin's projections of the states", "program": "our DFT code", "known_error": "In our tests on 61 crystals, our DFT code and VASP agreed within 0.05 eV on a centre and 1 point on a share nine times in ten, but another choice of orbitals often changes a share by 10 to 60% of itself, and typically moves a centre by 0.1 eV, or by 0.3 for an early metal's d and 0.7 for a metal's p."}, "notes": ["Our DFT code projects the states on free atoms' orbitals, made orthogonal by Löwdin's method, and our own script averages over energy, so counts and shares are approximate.", "A shell's centre is the mean energy of the middle 80% of its filled states, over all its element's atoms, and its marks are the means around their 10% and 90% points. Its count includes its share of the bonds, so a formally empty shell has one too.", "Energies are from the Fermi level, and states are counted down to −12 eV, or −17 for Bi 6s, Bi 6p, Te 5s and Te 5p. A shell may have gaps between its marks, so its centre is a mean and needn't be a level. Weight in a distant band can pull a mark far out, and the centre too.", "Densities of states are of both spins, and are converged to about 5%, except beside narrow peaks and in dips. Those at the Fermi level are averaged over about 0.1 eV, so beside a steep edge they take in its tail.", "The rest of the states lies in shells that aren't named, such as most elements' outer s, or in no orbital, as between the atoms. Most metals' empty p shells aren't projected on, so their neighbours' counts and shares take in part of that weight.", "These states are calculated without spin–orbit coupling, which would split Bi 6p and Te 5p."], "values": {"filled_shells": {"Ni 3d": {"electrons_per_atom": 9.0, "centre_eV": -1.82, "lower_mark_eV": -3.3, "upper_mark_eV": -0.7}, "Bi 6s": {"electrons_per_atom": 1.9, "centre_eV": -11.31, "lower_mark_eV": -12.9, "upper_mark_eV": -6.1}, "Bi 6p": {"electrons_per_atom": 3.3, "centre_eV": -3.73, "lower_mark_eV": -6.8, "upper_mark_eV": -1.4}, "Te 5s": {"electrons_per_atom": 1.8, "centre_eV": -12.32, "lower_mark_eV": -13.5, "upper_mark_eV": -7.2}, "Te 5p": {"electrons_per_atom": 4.3, "centre_eV": -4.39, "lower_mark_eV": -6.5, "upper_mark_eV": -1.2}}, "states_at_the_fermi_level_per_eV_per_atom": 0.63, "mean_states_per_eV_per_atom_in_ranges_from_the_fermi_level": {"−1.5 to 0 eV": 1.26, "−0.3 to 0 eV": 0.82, "0 to 0.3 eV": 0.44, "0 to 1.5 eV": 0.43}, "shares_at_the_fermi_level_percent": {"Ni 3d": 58, "Te 5p": 19, "Bi 6p": 12, "Bi 6s": 4, "Te 5s": 2, "the rest": 5}, "states_at_the_fermi_level_per_eV_per_atom_of_its_element": {"Ni 3d": 0.74, "Bi 6s": 0.09, "Bi 6p": 0.3, "Te 5s": 0.045, "Te 5p": 0.49}}, "structure": {"cell": {"a": 4.053, "c": 5.26}, "sites": [["Ni", "2g", 0, 0, 0.2572], ["Bi", "1c", "1/3", "2/3", 0], ["Te", "1f", "2/3", "1/3", 0.5]], "relaxed_in": "r²SCAN", "starting_structure": "a calculated one, made by putting other elements into a structure from the Materials Project or the Crystallography Open Database and relaxing it with the learned potential PET-OMat"}, "ground_state": {"method": "r²SCAN", "program": "our DFT code", "energy_above_hull_meV_per_atom": 34, "magnetic_order": "none"}, "notes_on_the_results": {"notes": ["Within 1.5 eV of the Fermi level the density of states, per eV and atom and averaged over about 0.1 eV, is highest (2.39) at −1.20 eV. It stays above half of that from −2.03 to −0.93 eV, which reaches beyond those 1.5 eV. Within 1.5 eV of the Fermi level it is lowest (0.29) at +0.40 eV."]}, "run_times": {"this_property": ["Our DFT code, r²SCAN single point with density of states (4 atoms, 700 k-points, 4,693-point k-mesh for the density of states): 30 s on 4 vCPUs (AMD EPYC)."]}}